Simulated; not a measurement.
{"reaction": "ZrCl3(OEt) → ZrCl3(OH) + C2H4", "what": "Loss of an alkene from OEt in trichloro(ethoxo)zirconium, in the gas", "ligands": {"OEt": "ethoxo", "OH": "hydroxo"}, "about": "Each species is calculated as one uncharged molecule in vacuum, in its lowest form found, whatever its form in a real solid, liquid or vapour. Molecules are chosen to fill series, and some have never been made.", "series": ["Loss of an alkene from OEt in MCl3(OEt), in the gas", "Loss of an alkene from X in ZrCl3X, in the gas", "Loss of an alkene from OEt in Zr(OEt)Z3, in the gas"], "method": {"program": "The DFT code, in Gaussian basis sets, with all electrons and scalar relativity (X2C).", "structures": "Shapes, conformers and spins were searched with the learned potential OrbMol-v2. The lowest few of each spin were then relaxed in PBE0-D3(BJ), which also gave the harmonic vibrations. That used x2c-TZVPPall on C and H, and the energies' basis on other atoms.", "energies": "Single points on those structures, each with a search for lower electronic states, in x2c-TZVPPall (quadruple zeta from K on) with added diffuse functions, and with no counterpoise correction. Open shells are unrestricted, and so is a singlet where that lowers it. Each species has the spin that is lowest in ωB97M-V, which is the main method. ωB97M(2) is a double hybrid.", "CCSD(T)": "On restricted Hartree–Fock orbitals, in x2c-TZVPPall, plus MP2's change on going to x2c-QZVPPall with added diffuse functions. Hf to Hg instead have cc-pwCVTZ-PP and cc-pwCVQZ-PP, with core potentials. The valence is correlated, with any shells just under it, and the rest is frozen. It isn't extrapolated to a complete basis.", "thermal_terms": "An ideal gas at 1 bar, of rigid rotors with PBE0-D3(BJ)'s unscaled harmonic vibrations. The entropy of modes under about 100 cm⁻¹ is damped by Grimme's formula. Only one conformer counts, so entropies and free energies of floppy molecules are rough. All the methods share these terms, and the spin–orbit shift.", "charges_and_bond_orders": "Intrinsic charges and spin populations come from the DFT code's own form of intrinsic atomic orbitals, and bond orders are Wiberg–Mayer indices in similar orbitals.", "spin_orbit_coupling": "Its shift is that of self-consistent two-component PBE0, in a triple-zeta basis with spin–orbit core potentials on heavy atoms. A light degenerate radical has its first-order lowering instead, and a free F, Cl or Br atom has its hydride's shift plus that lowering (an atom's from the DFT code's built-in PBE atom)."}, "check_against_measurements": "This kind of step is unchecked, as the check had no such case. On 16 measured enthalpies of reductive elimination (of H2, CH4, SiH4 or a halogen, mostly from groups 13 and 14), ωB97M-V is off by a mean of 11 kJ/mol (3.7%), and passes the marks that were set beforehand.", "check_of_the_search": "Of 139 random reactions that were searched again, with 2.5 times the effort and other random starts, 0 of 263 species and 2 of 32 saddles came out over 4 kJ/mol lower. The largest fall in a barrier was 41 kJ/mol (13%). The reaction enthalpies moved by a mean of 0.1 kJ/mol (0.04%). That leaves out 1 whose repeat hadn't ended.", "products_less_reactants": {"enthalpy_at_298_K_kJ_per_mol": {"ωB97M-V": 71.3, "PBE0-D3(BJ)": 87.0, "r²SCAN-D4": 80.3, "ωB97M(2)": 76.9, "CCSD(T)": 71.3}, "agreement": "The 5 values agree on its sign. They span 16 kJ/mol, or 22% of ωB97M-V's.", "its_parts_kJ_per_mol": {"ωB97M-V electronic energy": 85.7, "spin–orbit shift": 0.0, "PBE0-D3(BJ) zero-point energy": -18.1, "heating to 298 K": 3.7}, "PBE0-D3(BJ)_entropy_at_298_K_J_per_mol_K": 154, "ωB97M-V_Gibbs_energy_at_1_bar_kJ_per_mol": {"298 K": 25, "500 K": -9, "700 K": -45}, "D3(BJ)_dispersion's_part_of_PBE0's_value_kJ_per_mol": 8.2}, "barrier": {"path": "One step, in the reactant's spin, in which a hydrogen moves from the alkyl group's second carbon to the ligand's donor atom, whose bond to that group breaks. No other mechanism was searched, and one may be faster.", "search": "It's the lowest found in 16 tries with the learned potential OrbMol-v2, refined in PBE0-D3(BJ). It was followed downhill to both sides in PBE0-D3(BJ) too.", "check_against_measurements": "This kind of step is unchecked, as the check had no such case. A check on 9 measured activation energies (of β-hydride elimination from alkyls of B, Al and Ga, and of the decay of SiH4, Si2H6 and GeH4) missed its marks, as only 5 gave a saddle in PBE0. With ωB97M-V added for such saddles, 9 of the same cases give one, and ωB97M-V is off by a mean of 10 kJ/mol (6.3%), and most on Si2H6, whose saddle lies under its products. Its changes between like molecules are 83% off, and too few are clear for a verdict.", "from_the_separate_reactants_to_the_saddle_without_tunnelling": {"enthalpy_at_298_K_kJ_per_mol": {"ωB97M-V": 251.9, "PBE0-D3(BJ)": 251.9, "r²SCAN-D4": 237.3, "ωB97M(2)": 248.5, "CCSD(T)": 254.8}, "agreement": "The 5 values agree on its sign. They span 18 kJ/mol, or 7% of ωB97M-V's.", "its_parts_kJ_per_mol": {"ωB97M-V electronic energy": 271.4, "spin–orbit shift": 0.0, "PBE0-D3(BJ) zero-point energy": -19.8, "heating to 298 K": 0.3}, "PBE0-D3(BJ)_entropy_at_298_K_J_per_mol_K": 4, "ωB97M-V_Gibbs_energy_at_1_bar_kJ_per_mol": {"298 K": 251, "500 K": 249, "700 K": 248}, "D3(BJ)_dispersion's_part_of_PBE0's_value_kJ_per_mol": -1.7}, "saddle_in_PBE0-D3(BJ)": {"imaginary_wavenumber_cm⁻¹": 1355, "breaking": [{"bond": "C–H", "length_Å": 1.252, "order": 0.48}, {"bond": "O–C", "length_Å": 2.142, "order": 0.25}], "forming": [{"bond": "O–H", "length_Å": 1.501, "order": 0.2}], "moving_hydrogen's_intrinsic_charge_e": 0.36, "centre's_intrinsic_charge_e": 1.34, "atoms_Å": "Zr 0.000 0.000 0.000; Cl 1.825 0.448 1.457; Cl -0.648 1.902 -1.242; Cl 0.452 -1.889 -1.349; C -2.314 -0.322 3.610; C -1.128 -0.949 3.252; O -1.338 -0.431 1.184; H -3.200 -0.921 3.775; H -2.273 0.657 4.070; H -2.211 -0.154 2.373; H -1.105 -1.998 2.987; H -0.173 -0.437 3.289"}}, "rates": {"method": "Transition-state theory for this one path, with no tunnelling or recrossing. It's capped where the step or its reverse would outrun the collisions of hard spheres 5 Å across. It's the forward rate alone, in the high-pressure limit, so a small molecule at a reactor's pressure can be far slower, and a surface far faster. The rates aren't checked against measurements, and an error of 10 kJ/mol changes one 8-fold at 300 °C. The methods share their entropies, whose error can be tenfold too, and isn't in the spread.", "200 °C": {"log10_of_the_rate_per_s": {"ωB97M-V": -14.6, "PBE0-D3(BJ)": -14.6, "r²SCAN-D4": -12.9, "ωB97M(2)": -14.2, "CCSD(T)": -14.9}, "spread_across_methods_in_powers_of_ten": 1.9, "in_ωB97M-V": {"set_by": "the saddle", "ΔH_kJ_per_mol": 253, "log10_of_the_prefactor_of_exp(−ΔH/RT)_per_s": 13.3}}, "300 °C": {"log10_of_the_rate_per_s": {"ωB97M-V": -9.6, "PBE0-D3(BJ)": -9.6, "r²SCAN-D4": -8.3, "ωB97M(2)": -9.3, "CCSD(T)": -9.9}, "spread_across_methods_in_powers_of_ten": 1.6, "in_ωB97M-V": {"set_by": "the saddle", "ΔH_kJ_per_mol": 253, "log10_of_the_prefactor_of_exp(−ΔH/RT)_per_s": 13.5}}, "400 °C": {"log10_of_the_rate_per_s": {"ωB97M-V": -6.1, "PBE0-D3(BJ)": -6.1, "r²SCAN-D4": -5.0, "ωB97M(2)": -5.8, "CCSD(T)": -6.3}, "spread_across_methods_in_powers_of_ten": 1.4, "in_ωB97M-V": {"set_by": "the saddle", "ΔH_kJ_per_mol": 253, "log10_of_the_prefactor_of_exp(−ΔH/RT)_per_s": 13.6}}}, "species": [{"species": "ZrCl3(OEt)", "name": "trichloro(ethoxo)zirconium", "formula": "C2H5Cl3OZr", "spin": "singlet", "starts_relaxed": {"by the learned potential": 24, "by DFT, until clearly higher": 2}, "in_PBE0-D3(BJ)": {"bonds_to_the_centre": [{"ligand": "Cl", "count": 3, "distances_Å": {"Zr–Cl": 2.344}, "bond_order": 0.98, "relaxed_force_constant_N_per_m": 229, "ligand's_intrinsic_charge_e": -0.38}, {"ligand": "OEt", "count": 1, "distances_Å": {"Zr–O": 1.861}, "bond_order": 1.18, "relaxed_force_constant_N_per_m": 468, "ligand's_intrinsic_charge_e": -0.23}], "angles_degrees": {"Cl–Zr–Cl": [111], "Cl–Zr–O": [108]}, "centre's_charge_e": {"intrinsic": 1.36, "Bader": 2.45}, "dipole_moment_D": 3.71, "highest_filled_level_eV": -9.05, "orbital_gap_eV": 7.25, "zero_point_energy_kJ_per_mol": 194.1, "entropy_at_298_K_J_per_mol_K": 446, "strongest_harmonic_infrared_bands_[cm⁻¹,km/mol]": [[415, 251], [567, 49], [1186, 570], [3047, 42], [3140, 39]], "atoms_Å": "Zr 0.000 0.000 0.000; Cl 2.170 0.751 0.470; Cl -1.317 1.748 -0.838; Cl 0.041 -1.798 -1.504; C -2.730 -0.219 2.932; C -1.429 -0.966 2.773; O -0.773 -0.585 1.589; H -3.223 -0.524 3.857; H -2.557 0.857 2.973; H -3.402 -0.430 2.099; H -1.598 -2.046 2.731; H -0.755 -0.764 3.610"}}, {"species": "ZrCl3(OH)", "name": "trichloro(hydroxo)zirconium", "formula": "HCl3OZr", "spin": "singlet", "starts_relaxed": {"by the learned potential": 24, "by DFT, until clearly higher": 3}, "in_PBE0-D3(BJ)": {"bonds_to_the_centre": [{"ligand": "Cl", "count": 3, "distances_Å": {"Zr–Cl": 2.337}, "bond_order": 1.0, "relaxed_force_constant_N_per_m": 235, "ligand's_intrinsic_charge_e": -0.36}, {"ligand": "OH", "count": 1, "distances_Å": {"Zr–O": 1.874}, "bond_order": 1.14, "relaxed_force_constant_N_per_m": 464, "ligand's_intrinsic_charge_e": -0.3}], "angles_degrees": {"Cl–Zr–Cl": [110], "Cl–Zr–O": [109]}, "centre's_charge_e": {"intrinsic": 1.39, "Bader": 2.47}, "dipole_moment_D": 2.87, "highest_filled_level_eV": -9.3, "orbital_gap_eV": 7.3, "zero_point_energy_kJ_per_mol": 41.9, "entropy_at_298_K_J_per_mol_K": 382, "strongest_harmonic_infrared_bands_[cm⁻¹,km/mol]": [[224, 276], [380, 20], [417, 263], [756, 174], [3991, 371]], "atoms_Å": "Zr 0.000 0.000 0.000; Cl 0.117 -2.133 -0.948; Cl -2.105 0.325 0.960; Cl 1.659 0.235 1.628; O 0.269 1.284 -1.339; H 0.412 1.936 -2.019"}}, {"species": "C2H4", "name": "ethylene", "formula": "C2H4", "smiles": "C=C", "spin": "singlet"}], "run_times": ["search over shapes, conformers and spins, with the learned potential OrbMol-v2, 3 runs (6 to 12 atoms): 14 to 48 s each on 4 vCPUs (AMD EPYC).", "PBE0-D3(BJ) relaxations and vibrations, in the DFT code (12 atoms): 325 s on 8 vCPUs (AMD EPYC).", "single points in four functionals, with PBE0's charges and bond orders, in the DFT code, 2 runs (12 atoms): 125 to 144 s each on 8 vCPUs (AMD EPYC).", "PBE0-D3(BJ) relaxations and vibrations, in the DFT code, 2 runs (6 atoms): 10 to 257 s each on 4 vCPUs (AMD EPYC).", "single points in four functionals, with PBE0's charges and bond orders, in the DFT code, 2 runs (6 atoms): 17 to 55 s each on 4 vCPUs (AMD EPYC).", "PBE0 single points without and with spin–orbit coupling, in the DFT code, 4 runs (6 to 12 atoms): 3 to 26 s each on 4 vCPUs (AMD EPYC).", "CCSD(T) in a triple-zeta basis, and MP2 in a quadruple-zeta one, in the DFT code, 2 runs (12 atoms): 173 to 200 s each on 16 vCPUs (AMD EPYC).", "CCSD(T) in a triple-zeta basis, and MP2 in a quadruple-zeta one, in the DFT code (6 atoms): 27 s on 8 vCPUs (AMD EPYC).", "CCSD(T) in a triple-zeta basis, and MP2 in a quadruple-zeta one, in the DFT code (6 atoms): 5 s on 4 vCPUs (AMD EPYC).", "search for the saddle point, with the learned potential OrbMol-v2 (12 atoms): 121 s on 4 vCPUs (AMD EPYC).", "PBE0-D3(BJ) saddle search and vibrations, in the DFT code (12 atoms): 453 s on 8 vCPUs (AMD EPYC)."]}